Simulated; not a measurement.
{"formula": "Zn2PtO4", "space_group": "Imma", "property": "orbital make-up of the electronic states", "method": {"name": "r²SCAN, with Löwdin's projections of the states", "program": "our DFT code", "known_error": "In our tests on 61 crystals, our DFT code and VASP agreed within 0.05 eV on a centre and 1 point on a share nine times in ten, but another choice of orbitals often changes a share by 10 to 60% of itself, and typically moves a centre by 0.1 eV, or by 0.3 for an early metal's d and 0.7 for a metal's p."}, "notes": ["Our DFT code projects the states on free atoms' orbitals, made orthogonal by Löwdin's method, and our own script averages over energy, so counts and shares are approximate.", "A shell's centre is the mean energy of the middle 80% of its filled states, over all its element's atoms, and its marks are the means around their 10% and 90% points. Its count includes its share of the bonds, so a formally empty shell has one too.", "What a shell has below the lowest energy that is counted, as in the 2s bands of N, O and F, is left out, so its count can be short.", "In our tests against measurement (in arXiv:1505.05245 and arXiv:2007.11150), r²SCAN put the d states of Zn and Cd 1.6 to 3.2 eV too high.", "Energies are from the valence-band top, and states are counted down to −12 eV, or −17 for Zn 3d. A shell may have gaps between its marks, so its centre is a mean and needn't be a level. Weight in a distant band can pull a mark far out, and the centre too.", "The shares of the highest filled and the lowest empty state are means over any states that are degenerate with them. Those within 0.3 eV can differ, since a flatter band nearby can outweigh that state.", "The rest of the states lies in shells that aren't named, such as most elements' outer s, or in no orbital, as between the atoms. Most metals' empty p shells aren't projected on, so their neighbours' counts and shares take in part of that weight.", "These states are calculated without spin–orbit coupling, which would split Pt 5d.", "The remaining notes are on the crystal's structure and ground state.", "The gap of an oxide of Zn, Cd, In or tetravalent Sn in r²SCAN is often half the real one."], "structure": {"cell": {"a": 5.882, "b": 6.129, "c": 8.672}, "sites": [["Zn", "4c", 0.25, 0.25, 0.25], ["Zn", "4e", 0, 0.25, 0.6487], ["Pt", "4a", 0, 0, 0], ["O", "8h", 0, 0.0183, 0.233], ["O", "8i", 0.2271, 0.25, 0.9989]], "relaxed_in": "r²SCAN", "starting_structure": "a calculated one from the Materials Project"}, "values": {"filled_shells": {"Zn 3d": {"electrons_per_atom": 9.9, "centre_eV": -5.31, "lower_mark_eV": -6.7, "upper_mark_eV": -3.3}, "Pt 5d": {"electrons_per_atom": 7.6, "centre_eV": -4.25, "lower_mark_eV": -7.5, "upper_mark_eV": -1.2}, "O 2p": {"electrons_per_atom": 5.1, "centre_eV": -4.3, "lower_mark_eV": -7.3, "upper_mark_eV": -1.3}}, "shares_within_0.3_eV_of_the_valence_band_top_percent": {"O 2p": 70, "Pt 5d": 15, "Zn 3d": 14, "the rest": 1}, "shares_within_0.3_eV_of_the_conduction_band_bottom_percent": {"Pt 5d": 48, "O 2p": 26, "Zn 3d": 1, "the rest": 26}, "shares_of_the_highest_filled_state_percent": {"O 2p": 72, "Zn 3d": 14, "Pt 5d": 13, "the rest": 1}, "shares_of_the_lowest_empty_state_percent": {"Pt 5d": 47, "O 2p": 18, "the rest": 35}}, "ground_state": {"method": "r²SCAN", "program": "our DFT code", "energy_above_hull_meV_per_atom": 13, "magnetic_order": "none"}, "notes_on_the_results": {"notes": ["The remaining notes are on the crystal's structure and ground state.", "The crystal lies 13 meV per atom above another structure of this formula, one built by analogy with a form of Zn₂TiO₄, in space group P4_322."]}, "run_times": {"this_property": ["Our DFT code, r²SCAN single point with density of states (14 atoms, 6×6×6 k-mesh, 13×13×13 k-mesh for the density of states): 26 s on 16 vCPUs (AMD EPYC)."]}}